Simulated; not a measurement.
{"formula": "Ba2P2TeO9", "space_group": "P-1", "property": "surface energy and band edges", "of": {"face": "(0 0 1)", "termination": "O, with Ba at 0.77 Å beneath it as cut"}, "method": {"name": "r²SCAN on a slab, with HSE06 for the band edges that are marked so", "program": "dft", "known_error": "In our tests on ten faces, ionisation energies were on average 0.4 eV off in HSE06 and 0.8 in r²SCAN, and up to 1.1 and 1.7 too low (MgO), and seven faces' affinities 0.3 and 0.4 eV off on average, and up to 0.9 and 1.2; the surface energy is untested."}, "notes": ["The band edges are the crystal's own, and leave out the face's states in the gap.", "The cut isn't flat, but goes round some atoms.", "The cut breaks 16.0 Ba–O (2.67 to 2.98 Å) bonds per nm², for the two new faces together.", "The slab is bare and stoichiometric. A learned potential (PET-OMat) chose its cut and starting positions, from which r²SCAN relaxed it, with its middle held. A reconstruction may have been missed.", "The values leave out spin–orbit coupling.", "The remaining notes are on the crystal's structure and ground state.", "The gap in r²SCAN is typically 20 to 30% too narrow, by our tests."], "structure": {"cell": {"a": 6.955, "b": 7.407, "c": 8.934, "alpha": 76.84, "beta": 80.1, "gamma": 75.66}, "sites": [["Ba", "2i", 0.1027, 0.3834, 0.2434], ["Ba", "2i", 0.3673, 0.8052, 0.4173], ["P", "2i", 0.1381, 0.1213, 0.6463], ["P", "2i", 0.3775, 0.5193, 0.8172], ["Te", "2i", 0.3525, 0.8883, 0.9555], ["O", "2i", 0.0366, 0.7083, 0.3494], ["O", "2i", 0.0687, 0.9352, 0.6745], ["O", "2i", 0.199, 0.5261, 0.94], ["O", "2i", 0.2767, 0.1104, 0.7763], ["O", "2i", 0.2799, 0.149, 0.4942], ["O", "2i", 0.3302, 0.5211, 0.6568], ["O", "2i", 0.3792, 0.0726, 0.0998], ["O", "2i", 0.4476, 0.6544, 0.1439], ["O", "2i", 0.4688, 0.6999, 0.8051]], "relaxed_in": "r²SCAN", "starting_structure": "a calculated one from the Materials Project", "slab": {"atoms": 84, "thickness_A": 25.9, "surface_cell": {"a": 6.95, "b": 7.41, "gamma": 75.7}}}, "values": {"surface_energy_J_per_m2": 0.65, "ionisation_energy_eV": 6.34, "electron_affinity_eV": 2.19, "ionisation_energy_hse06_eV": 7.11, "electron_affinity_hse06_eV": 1.95, "gap_at_face_eV": 3.64, "filled_surface_states_above_valence_top_eV": 0.52, "tensile_surface_stress_averaged_over_directions_N_per_m": 1.1, "outer_atoms_move_out_from_slab_middle_A": {"O": -0.15}}, "ground_state": {"method": "r²SCAN", "program": "dft", "energy_above_hull_meV_per_atom": 0, "magnetic_order": "none"}, "notes_on_the_results": {"notes": ["Another cut of this face gives 0.55 J/m²."]}, "run_times": {"this_property": ["The learned potential PET-OMat, first guess at the structure, which DFT may not use (28 atoms): 13 s on 4 vCPUs (AMD EPYC).", "The learned potential PET-OMat, screening and relaxations of candidate slabs, 3 runs (at most 128 atoms): from 2.6 min (1 face) to 19 min (15 faces) on 16 vCPUs, summing to 26 min.", "r²SCAN relaxation in a fixed cell, 8 runs (cell with vacuum): from 31 s (56 atoms, 6 k-points, 9 steps) to 77 s (84 atoms, 6 k-points, 12 steps) on 16 vCPUs (AMD EPYC), summing to 6.5 min.", "r²SCAN single point, 13 runs: from 9 s (28 atoms, 36 k-points) to 44 s (84 atoms, 9 k-points, cell with vacuum) on 16 vCPUs (AMD EPYC), summing to 4.7 min.", "r²SCAN single point (28 atoms, 24 k-points): 19 s on 4 vCPUs (AMD EPYC).", "r²SCAN single point with band energies, 4 runs (84 atoms, cell with vacuum): from 69 s to 1.7 min (both of those: 9 k-points, bands at 20 k-points) on 16 vCPUs (AMD EPYC), summing to 5.7 min.", "r²SCAN single point with band energies (28 atoms, 18 k-points, bands at 1 k-point): 15 s on 4 vCPUs (AMD EPYC).", "HSE06 single point with band energies (28 atoms, 18 k-points, bands at 3 k-points): 31 s on 16 vCPUs (AMD EPYC).", "HSE06 single point, 3 runs (56 atoms, 4 k-points, cell with vacuum): 22 to 28 min each on 16 vCPUs (AMD EPYC), summing to 77 min.", "Together these used 32 vCPU-hours.", "These runs were for 4 cuts of its faces together."]}}